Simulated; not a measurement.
{"formula": "Ca2CoGa4Ge2", "space_group": "I4/mmm", "property": "orbital make-up of the electronic states", "method": {"name": "r²SCAN, with Löwdin's projections of the states", "program": "our DFT code", "known_error": "In our tests on 61 crystals, our DFT code and VASP agreed within 0.05 eV on a centre and 1 point on a share nine times in ten, but another choice of orbitals often changes a share by 10 to 60% of itself, and typically moves a centre by 0.1 eV, or by 0.3 for an early metal's d and 0.7 for a metal's p."}, "notes": ["Our DFT code projects the states on free atoms' orbitals, made orthogonal by Löwdin's method, and our own script averages over energy, so counts and shares are approximate.", "A shell's centre is the mean energy of the middle 80% of its filled states, over all its element's atoms, and its marks are the means around their 10% and 90% points. Its count includes its share of the bonds, so a formally empty shell has one too.", "Energies are from the Fermi level, and states are counted down to −12 eV, or −17 for Ga 4s, Ga 4p, Ge 4s and Ge 4p. A shell may have gaps between its marks, so its centre is a mean and needn't be a level. Weight in a distant band can pull a mark far out, and the centre too.", "Densities of states are of both spins, and are converged to about 5%, except beside narrow peaks and in dips. Those at the Fermi level are averaged over about 0.1 eV, so beside a steep edge they take in its tail.", "The rest of the states lies in shells that aren't named, such as most elements' outer s, or in no orbital, as between the atoms. Most metals' empty p shells aren't projected on, so their neighbours' counts and shares take in part of that weight.", "The empty d shell of Ca is projected on for the shares, and not for the counts.", "The d shell of Ca is wide enough to take in part of the neighbours' states, so its weight at the Fermi level can be too high.", "The remaining notes are on the crystal's structure and ground state.", "r²SCAN puts the magnetic metals Cr, Fe and Co too low in energy beside many of their compounds, so one that has been made can seem unstable, most of all where that element is among its competing phases."], "values": {"filled_shells": {"Co 3d": {"electrons_per_atom": 8.1, "centre_eV": -1.46, "lower_mark_eV": -3.1, "upper_mark_eV": -0.7}, "Ga 4s": {"electrons_per_atom": 1.1, "centre_eV": -6.62, "lower_mark_eV": -10.4, "upper_mark_eV": -2.7}, "Ga 4p": {"electrons_per_atom": 2.1, "centre_eV": -4.0, "lower_mark_eV": -9.3, "upper_mark_eV": -1.0}, "Ge 4s": {"electrons_per_atom": 1.5, "centre_eV": -8.24, "lower_mark_eV": -10.5, "upper_mark_eV": -4.3}, "Ge 4p": {"electrons_per_atom": 3.4, "centre_eV": -2.47, "lower_mark_eV": -5.9, "upper_mark_eV": -0.7}}, "states_at_the_fermi_level_per_eV_per_atom": 0.23, "mean_states_per_eV_per_atom_in_ranges_from_the_fermi_level": {"−1.5 to 0 eV": 0.73, "−0.3 to 0 eV": 0.27, "0 to 0.3 eV": 0.2, "0 to 1.5 eV": 0.33}, "shares_at_the_fermi_level_percent": {"Ga 4p": 33, "Ge 4p": 27, "Ca 3d": 15, "Co 3d": 12, "Ga 4s": 7, "Ge 4s": 1, "the rest": 6}, "states_at_the_fermi_level_per_eV_per_atom_of_its_element": {"Ca 3d": 0.15, "Co 3d": 0.24, "Ga 4s": 0.038, "Ga 4p": 0.17, "Ge 4s": 0.012, "Ge 4p": 0.27}}, "structure": {"cell": {"a": 4.152, "c": 19.78}, "sites": [["Ca", "4e", 0, 0, 0.1833], ["Co", "2a", 0, 0, 0], ["Ga", "8g", 0, 0.5, 0.0655], ["Ge", "4e", 0, 0, 0.3444]], "relaxed_in": "r²SCAN", "starting_structure": "a calculated one, made by putting other elements into a structure from the Materials Project or the Crystallography Open Database and relaxing it with the learned potential PET-OMat"}, "ground_state": {"method": "r²SCAN", "program": "our DFT code", "energy_above_hull_meV_per_atom": 36, "magnetic_order": "none"}, "notes_on_the_results": {"notes": ["Within 1.5 eV of the Fermi level the density of states, per eV and atom and averaged over about 0.1 eV, is highest (1.45) at −1.05 eV. It stays above half of that from −1.58 to −0.83 eV, which reaches beyond those 1.5 eV. Within 1.5 eV of the Fermi level it is lowest (0.18) at +0.25 eV."]}, "run_times": {"this_property": ["Our DFT code, r²SCAN single point with density of states, 2 runs (9 atoms, 9×9×9 k-mesh, 16×16×16 k-mesh for the density of states): 27 to 29 s each on 16 vCPUs (AMD EPYC).", "Of these, the runs added for the analysis of the shells (methods run: r²SCAN) used 7.7 vCPU-minutes.", "Of these, the runs added for the analysis of the Fermi level (methods run: r²SCAN) used 7.2 vCPU-minutes.", "A calculation may also rest on runs that weren't added for it."]}}